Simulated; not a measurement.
{"series": "Loss of tBu from M(tBu)3 as a radical, in the gas", "what_changes": "the central atom, M", "about": "These values are gathered from the members' own records, and the series may have further members that aren't given here. A pair of members is compared in the methods that have both. The methods disagree on it if two put it in opposite orders, each by more than any stated margin, and it's otherwise too close to tell if one is within that margin. Signs are counted likewise. A percentage is null where the mean size is within the margin. Agreement between methods doesn't show that they're right.", "quantities": [{"quantity": "the reaction's enthalpy at 298 K, in kJ/mol", "methods_and_checks": [{"for": ["Sc(tBu)3", "Y(tBu)3", "La(tBu)3"], "about": "Single points, in Gaussian bases, on PBE0-D3(BJ) structures, with shared vibrational and spin–orbit terms. CCSD(T) is in a triple-zeta basis, with MP2's correction to quadruple zeta. A member may never have been made. The check that follows covers only the members that are marked as within it. On 30 measured transition metals' bond enthalpies (nearly all to F, Cl or methyl, and none of them to Zr or Hf), ωB97M-V is off by a mean of 18 kJ/mol (4.8%), and passes the marks that were set beforehand."}, {"for": ["B(tBu)3", "Al(tBu)3", "Ga(tBu)3", "In(tBu)3", "P(tBu)3", "Sb(tBu)3", "Bi(tBu)3"], "about": "Single points, in Gaussian bases, on PBE0-D3(BJ) structures, with shared vibrational and spin–orbit terms. CCSD(T) is in a triple-zeta basis, with MP2's correction to quadruple zeta. A member may never have been made. The check that follows covers only the members that are marked as within it. On 36 measured main-group bond enthalpies (nearly all to H, halogens or alkyls, and none of them to Ga or In), ωB97M-V is off by a mean of 10 kJ/mol (3.1%), and passes the marks that were set beforehand."}], "members": [{"member": "Sc(tBu)3", "ωB97M-V": 259.9, "PBE0-D3(BJ)": 243.2, "r²SCAN-D4": 235.1, "ωB97M(2)": 257.9, "CCSD(T)": 269.8}, {"member": "Y(tBu)3", "ωB97M-V": 247.7, "PBE0-D3(BJ)": 223.5, "r²SCAN-D4": 211.5, "ωB97M(2)": 238.9, "CCSD(T)": 246.9}, {"member": "La(tBu)3", "note": "The DFT code warned of La(tBu)2 in CCSD(T) (large singles), so that method's value is less sure.", "ωB97M-V": 240.7, "PBE0-D3(BJ)": 220.1, "r²SCAN-D4": 206.1, "ωB97M(2)": 229.8, "CCSD(T)": 230.8}, {"member": "B(tBu)3", "ωB97M-V": 318.5, "PBE0-D3(BJ)": 285.5, "r²SCAN-D4": 263.9, "ωB97M(2)": 318.8, "CCSD(T)": 317.9}, {"member": "Al(tBu)3", "ωB97M-V": 286.2, "PBE0-D3(BJ)": 254.9, "r²SCAN-D4": 239.3, "ωB97M(2)": 284.1, "CCSD(T)": 281.2}, {"member": "Ga(tBu)3", "ωB97M-V": 251.2, "PBE0-D3(BJ)": 230.9, "r²SCAN-D4": 214.3, "ωB97M(2)": 258.7, "CCSD(T)": 260.7}, {"member": "In(tBu)3", "ωB97M-V": 207.5, "PBE0-D3(BJ)": 185.3, "r²SCAN-D4": 165.5, "ωB97M(2)": 212.4, "CCSD(T)": 211.3}, {"member": "P(tBu)3", "note": "It's within the check.", "ωB97M-V": 229.6, "PBE0-D3(BJ)": 205.6, "r²SCAN-D4": 185.2, "ωB97M(2)": 234.6, "CCSD(T)": 231.1}, {"member": "Sb(tBu)3", "note": "It's within the check.", "ωB97M-V": 196.4, "PBE0-D3(BJ)": 182.7, "r²SCAN-D4": 164.4, "ωB97M(2)": 206.7, "CCSD(T)": 205.1}, {"member": "Bi(tBu)3", "ωB97M-V": 166.7, "PBE0-D3(BJ)": 156.3, "r²SCAN-D4": 139.7, "ωB97M(2)": 177.3, "CCSD(T)": 177.9}], "agreement": {"margin": 4.0, "all methods": {"on_each_member's_sign": {"agree": 10, "disagree": 0}, "on_each_pair's_order": {"agree": 40, "disagree": 1, "too_close_to_tell": 4}}, "PBE0-D3(BJ) against ωB97M-V": {"on_each_member's_sign": {"agree": 10, "disagree": 0}, "on_each_pair's_order": {"agree": 42, "disagree": 0, "too_close_to_tell": 3}, "mean_difference": -21.6, "mean_absolute_difference_as_percent_of_the_mean_size": 9.0, "mean_absolute_difference_in_changes_between_members_as_percent_of_their_mean_size": 16.2}, "r²SCAN-D4 against ωB97M-V": {"on_each_member's_sign": {"agree": 10, "disagree": 0}, "on_each_pair's_order": {"agree": 43, "disagree": 0, "too_close_to_tell": 2}, "mean_difference": -37.9, "mean_absolute_difference_as_percent_of_the_mean_size": 15.8, "mean_absolute_difference_in_changes_between_members_as_percent_of_their_mean_size": 21.1}, "ωB97M(2) against ωB97M-V": {"on_each_member's_sign": {"agree": 10, "disagree": 0}, "on_each_pair's_order": {"agree": 42, "disagree": 1, "too_close_to_tell": 2}, "mean_difference": 1.48, "mean_absolute_difference_as_percent_of_the_mean_size": 2.6, "mean_absolute_difference_in_changes_between_members_as_percent_of_their_mean_size": 17.2}, "CCSD(T) against ωB97M-V": {"on_each_member's_sign": {"agree": 10, "disagree": 0}, "on_each_pair's_order": {"agree": 43, "disagree": 0, "too_close_to_tell": 2}, "mean_difference": 2.83, "mean_absolute_difference_as_percent_of_the_mean_size": 2.5, "mean_absolute_difference_in_changes_between_members_as_percent_of_their_mean_size": 16.1}}}, {"quantity": "the length of the bond that breaks, in Å", "methods_and_checks": ["Relaxed in PBE0-D3(BJ), in the DFT code. On 33 measured gas-phase bond lengths, PBE0-D3(BJ) is off by a mean of 0.009 Å (0.5%), and passes the marks that were set beforehand."], "members": [{"member": "Sc(tBu)3", "PBE0-D3(BJ)": 2.167}, {"member": "Y(tBu)3", "PBE0-D3(BJ)": 2.335}, {"member": "La(tBu)3", "PBE0-D3(BJ)": 2.463}, {"member": "B(tBu)3", "PBE0-D3(BJ)": 1.625}, {"member": "Al(tBu)3", "PBE0-D3(BJ)": 2.003}, {"member": "Ga(tBu)3", "PBE0-D3(BJ)": 2.016}, {"member": "In(tBu)3", "PBE0-D3(BJ)": 2.217}, {"member": "P(tBu)3", "PBE0-D3(BJ)": 1.91}, {"member": "Sb(tBu)3", "PBE0-D3(BJ)": 2.224}, {"member": "Bi(tBu)3", "PBE0-D3(BJ)": 2.32}]}]}